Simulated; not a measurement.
{"formula": "Zr4TaZn3", "space_group": "P4/mmm", "property": "electric field gradients and quadrupole couplings", "method": {"name": "r²SCAN", "program": "dft", "known_error": "In our tests on 74 crystals, none a known magnet or with a U, 83 quadrupole couplings lay typically 10% from the measured ones, but small ones can be far off, and in four salts with nearly degenerate d orbitals Fe's Mössbauer splittings were mostly 1.6 to 3 times too large."}, "notes": ["Spin–orbit coupling is left out, which can move the gradients at and beside Ta. In our tests it moved some heavy elements' by next to nothing, and Bi's in Bi₂Se₃ by over half.", "The gradients are those of the magnetic state, whose order, uneven filling of the orbitals or slight distortion can give a site a gradient or an asymmetry that the structure's symmetry forbids.", "The remaining notes are on the crystal's structure and ground state.", "The magnetic orders were compared without spin–orbit coupling, which is strong on Ta, and can change which is lowest."], "caution": "Some of these results are doubtful; see the notes after them.", "values": {"sites": null}, "structure": {"cell": {"a": 3.336, "c": 13.679}, "sites": [["Zr", "2g", 0, 0, 0.1324], ["Zr", "2g", 0, 0, 0.378], ["Ta", "1c", 0.5, 0.5, 0], ["Zn", "1d", 0.5, 0.5, 0.5], ["Zn", "2h", 0.5, 0.5, 0.2568]], "relaxed_in": "r²SCAN", "starting_structure": "a calculated one from the Alexandria database"}, "ground_state": {"method": "r²SCAN", "program": "dft", "energy_above_hull_meV_per_atom": 51, "magnetic_order": "antiferromagnetic"}, "notes_on_the_results": {"notes": ["The gradients are for atoms at rest. Vzz is the tensor's principal value of largest size, in 10²¹ V/m², and η its asymmetry. C_Q is the size of eQVzz/h, for ⁶⁷Zn, which has spin 5/2 and Q = +122 mb (Stone, IAEA, INDC(NDS)-0833, 2021). A site's number counts its element's sites in the structure's order. None is given as a value, since a gradient at Zn didn't settle.", "The gradient at Zn1 didn't settle, since its Vzz of about −0.28 changes by 0.09 on a coarser mesh of k-points.", "The gradient at Zn2 didn't settle, since its Vzz of about +0.15 changes by 0.05 on a coarser mesh of k-points.", "Vzz at other sites: Zr1 +0.70, Zr2 +0.54, Ta +18.5.", "At another element's site that isn't called unsure, a coarser mesh of k-points may change the gradient by up to a quarter, or by 0.04 × 10²¹ V/m² where it is small.", "The remaining notes are on the crystal's structure and ground state.", "Only some starts reach its moments, and DFT often gives such a metal moments that the real one lacks, so this one's may not be real."]}, "run_times": {"this_property": ["r²SCAN single point with electric field gradients, 2 runs (16 atoms, spin-polarised): 33 s (288 k-points) and 36 s (588 k-points) on 16 vCPUs (AMD EPYC)."]}}